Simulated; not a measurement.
{"material": "amorphous SiO₂/largely crystalline HfO₂ with an oxide layer of 75% Mg and 25% La", "family": "dipole layers between amorphous silica and largely crystalline hafnia", "design": {"dopant": "La", "codopant": "Mg", "share": 75}, "added_cations_1e14_per_cm2": {"La": 1.81, "Mg": 5.44}, "method": "Learned potentials made this structure. NEP89 quenched the two films, and PET-MAD relaxed them, and then, with every mass set to 25 u, melted the middle of the stack at 5000 K, held it at 3200 K for 4.5 ps, cooled it to 1400 K in 9 ps and then to 100 K, and relaxed it. r²SCAN at 500 eV (PAW, Γ point, dipole correction) then relaxed it for up to 12 steps, towards 0.12 eV/Å. Atoms tagged 0 stayed where the potentials put them, and those tagged 2 moved as one body. The undoped stacks' and crystalline oxides' values were calculated beforehand in the DFT code, with the same PAW files. A threshold shift is the vacuum step of a blank, which is the same stack with a layer of HfO₂, less this stack's.", "check_against_measurements": "This method missed its check: for six elements, differences between mean shifts were 0.32 V off, where 0.25 was allowed and predicting no change gives 0.44. That supports a large change's direction, and not its size. The other quantities are unchecked.", "limits": "There is no silicon channel, gate metal or fixed charge, and the layer was put at the interface by hand. The potentials have no explicit long-range electrostatics. PET-MAD's energies favour large dipoles more than r²SCAN's do, so it probably exaggerates differences between layers. The slab's free faces can set its gap. The melt's height is fixed by an assumed volume for each oxide, which the added thickness mostly repeats.", "note": "This is one small glass. Its step scatters from glass to glass by 0.6 to 1.2 V, depending on the layer, so only the mean of many is a prediction. A state's shares are as the DFT code divides it among the atoms, and another division would give other shares.", "zero_of_the_shifts": "The blank only adds HfO₂ to HfO₂, which should shift nothing, yet its vacuum step lies 0.26 ± 0.05 V from that of the stack with no layer, for an unknown cause. So the zero of these shifts is unsure by about that much, and those from the blank were mostly more negative than the measured ones.", "threshold_shift_of_all_cells_V": {"mean": -0.414, "standard_error": 0.083, "cells": 127, "mean_from_the_stack_with_no_layer": -0.152}, "r2SCAN": {"vacuum_step_hafnia_less_silica_eV": -0.795, "slab_gap_eV": 4.555, "highest_filled_state_shares": {"O": 0.95, "Si": 0.0, "Hf": 0.05, "Mg": 0.0, "La": 0.0}, "lowest_empty_state_shares": {"O": 0.44, "Si": 0.06, "Hf": 0.18, "Mg": 0.05, "La": 0.28}, "threshold_shift_V": -1.046, "largest_force_left_eV_per_angstrom": 0.171, "dopants": {"La": {"effective_coordination_number": 3.83, "oxygen_bond_angstrom": 2.337, "share_of_its_oxygens_on_Si": 0.56, "share_of_its_oxygens_on_Hf": 0.33}, "Mg": {"effective_coordination_number": 4.11, "oxygen_bond_angstrom": 1.992, "share_of_its_oxygens_on_Si": 0.64, "share_of_its_oxygens_on_Hf": 0.55}}, "Si_O_Si_bridges": 40, "oxygens_on_one_Si": 17, "O_O_bonds": 0}, "structure_from_the_learned_potentials": {"cell_angstrom": [10.5, 10.5, 29.0], "elements": "O Si O Si O O Si Si O Si O Si O O O O Si O O O O Si Si O O O Si O O O O O Si O O O O Si O O O O Si O O Si Si Si O O O Si O O Si O O O O O O Si Si O O O O O Si Si Si Si O Hf O O Hf O O O Hf Hf O O O Hf O Hf O Hf O O Hf O O O O Hf O O O O O Hf Hf O O Hf Hf O O Hf Hf O Hf O O Hf O O O O O O O O Hf O Hf O Hf O O O O O O Hf O O O Hf Hf Hf Mg O O La Mg O O O O O O La Mg Mg Mg O Mg", "tags": "00111000011111000101011110011001010101110110101111110011011000000000001111222222211212111121222212111111212122222222212111122221112212121111211111111111111111111", "positions_angstrom": [[10.264, 2.8, 5.708], [2.263, 7.018, 7.252], [0.598, 9.159, 16.3], [6.32, 8.835, 12.536], [4.255, 5.807, 14.639], [3.798, 2.827, 8.497], [10.419, 5.594, 7.748], [8.931, 3.667, 6.217], [3.517, 6.931, 6.249], [1.516, 7.861, 16.298], [6.162, 2.836, 10.277], [4.514, 2.51, 9.998], [7.885, 4.427, 11.718], [4.075, 8.888, 10.084], [2.628, 7.058, 8.833], [5.298, 7.05, 8.073], [6.586, 6.3, 8.665], [9.337, 7.587, 14.086], [7.691, 7.498, 8.73], [8.773, 6.369, 10.738], [1.378, 5.684, 7.069], [8.469, 8.804, 14.685], [10.152, 10.45, 16.406], [7.956, 1.951, 12.354], [0.48, 0.274, 11.239], [4.754, 1.205, 6.556], [3.985, 2.627, 6.893], [6.294, 9.821, 11.19], [7.342, 9.428, 13.675], [5.816, 10.239, 8.526], [1.142, 0.468, 6.338], [2.593, 7.999, 17.515], [9.658, 3.0, 8.778], [0.387, 1.329, 16.279], [2.437, 2.69, 6.344], [3.268, 2.238, 14.295], [10.167, 6.987, 8.524], [5.701, 5.258, 14.2], [3.717, 3.409, 11.068], [9.127, 10.412, 17.7], [7.506, 3.908, 5.43], [1.486, 8.377, 10.782], [5.172, 10.063, 10.056], [3.308, 9.922, 7.648], [4.884, 8.621, 13.118], [5.055, 7.336, 6.486], [0.514, 9.581, 10.241], [9.047, 7.495, 9.593], [6.194, 5.77, 10.153], [5.814, 5.453, 12.544], [9.505, 8.926, 10.115], [7.172, 5.962, 11.522], [1.452, 8.335, 6.744], [1.031, 9.946, 8.745], [2.912, 7.793, 10.27], [4.354, 0.946, 10.322], [5.306, 8.948, 6.262], [3.319, 6.756, 11.419], [2.207, 4.936, 13.103], [5.923, 6.235, 5.62], [10.247, 4.506, 8.93], [1.723, 9.815, 7.323], [6.281, 4.722, 6.192], [6.855, 5.044, 7.681], [4.933, 3.802, 6.264], [8.547, 2.899, 7.599], [9.44, 5.187, 6.526], [0.447, 2.175, 8.193], [0.943, 2.064, 6.623], [4.836, 10.209, 7.221], [4.675, 2.475, 15.068], [7.558, 2.929, 11.131], [4.07, 7.788, 19.686], [9.314, 1.151, 19.331], [0.674, 6.366, 23.506], [0.669, 8.808, 23.568], [9.424, 2.42, 23.145], [2.42, 6.416, 21.548], [4.169, 6.365, 23.505], [2.421, 1.168, 21.564], [2.42, 7.662, 23.137], [4.033, 4.014, 18.288], [8.262, 3.922, 16.131], [9.42, 9.14, 21.754], [7.717, 7.741, 19.276], [5.923, 2.42, 23.145], [4.145, 10.388, 19.919], [5.947, 1.056, 19.439], [10.323, 5.206, 14.327], [2.309, 6.785, 19.434], [5.917, 6.42, 21.547], [7.346, 2.254, 18.689], [0.673, 5.003, 22.029], [2.421, 3.886, 21.748], [7.672, 8.808, 23.57], [0.671, 3.565, 23.564], [7.706, 0.06, 19.993], [9.421, 7.664, 23.138], [0.613, 6.492, 16.441], [2.946, 0.33, 17.636], [5.915, 4.894, 18.001], [9.269, 5.62, 17.763], [1.412, 3.828, 16.109], [9.409, 6.753, 19.516], [4.171, 10.255, 22.046], [0.662, 0.447, 19.797], [9.424, 6.416, 21.551], [1.826, 5.361, 14.966], [7.672, 10.256, 22.048], [5.922, 3.891, 21.75], [7.672, 1.123, 23.522], [2.422, 2.418, 23.146], [0.671, 10.255, 22.046], [9.425, 3.886, 21.746], [7.674, 5.002, 22.027], [0.674, 1.121, 23.522], [4.169, 8.806, 23.566], [0.677, 4.334, 17.941], [4.172, 1.12, 23.521], [4.144, 2.986, 16.53], [4.199, 5.255, 19.93], [8.895, 2.546, 10.135], [0.667, 5.253, 19.833], [5.922, 9.144, 21.758], [7.675, 3.565, 23.56], [5.922, 1.172, 21.564], [5.92, 7.662, 23.137], [2.056, 2.908, 18.486], [8.926, 6.087, 15.531], [9.732, 3.045, 18.645], [4.171, 5.002, 22.029], [2.42, 9.141, 21.755], [7.721, 5.215, 19.89], [9.422, 1.167, 21.565], [0.579, 7.801, 19.423], [7.669, 6.368, 23.5], [9.134, 10.291, 15.086], [2.538, 1.188, 19.37], [2.536, 5.391, 17.954], [5.882, 10.322, 17.908], [4.17, 3.563, 23.562], [7.839, 4.08, 18.097], [4.205, 9.157, 18.163], [5.891, 6.581, 19.329], [2.452, 2.986, 12.642], [5.698, 3.615, 14.388], [8.122, 8.093, 16.13], [7.78, 2.012, 14.802], [9.894, 1.647, 11.751], [5.626, 7.767, 17.73], [0.56, 3.091, 12.094], [7.085, 5.858, 14.749], [2.216, 7.488, 14.865], [7.091, 7.498, 12.015], [5.758, 1.292, 15.198], [0.113, 5.21, 12.051], [3.614, 7.315, 13.45], [7.361, 8.969, 17.744], [4.378, 5.208, 11.272], [4.397, 2.407, 19.421], [2.22, 1.959, 16.275]]}, "structure_after_r2SCAN": {"cell_angstrom": [10.5, 10.5, 29.0], "elements": "O Si O Si O O Si Si O Si O Si O O O O Si O O O O Si Si O O O Si O O O O O Si O O O O Si O O O O Si O O Si Si Si O O O Si O O Si O O O O O O Si Si O O O O O Si Si Si Si O Hf O O Hf O O O Hf Hf O O O Hf O Hf O Hf O O Hf O O O O Hf O O O O O Hf Hf O O Hf Hf O O Hf Hf O Hf O O Hf O O O O O O O O Hf O Hf O Hf O O O O O O Hf O O O Hf Hf Hf Mg O O La Mg O O O O O O La Mg Mg Mg O Mg", "tags": "00111000011111000101011110011001010101110110101111110011011000000000001111222222211212111121222212111111212122222222212111122221112212121111211111111111111111111", "positions_angstrom": [[10.264, 2.8, 5.708], [2.263, 7.018, 7.252], [0.722, 9.146, 16.188], [6.399, 8.895, 12.475], [4.289, 5.814, 14.551], [3.798, 2.827, 8.497], [10.419, 5.594, 7.748], [8.931, 3.667, 6.217], [3.517, 6.931, 6.249], [1.67, 7.877, 16.132], [6.149, 2.818, 10.273], [4.508, 2.499, 9.989], [7.871, 4.424, 11.722], [4.108, 8.879, 10.079], [2.628, 7.058, 8.833], [5.298, 7.05, 8.073], [6.586, 6.3, 8.665], [9.466, 7.574, 13.847], [7.691, 7.498, 8.73], [8.778, 6.37, 10.743], [1.378, 5.684, 7.069], [8.662, 8.815, 14.47], [10.326, 10.47, 16.188], [7.936, 1.93, 12.321], [0.529, 0.263, 11.242], [4.754, 1.205, 6.556], [3.985, 2.627, 6.893], [6.356, 9.848, 11.121], [7.514, 9.468, 13.527], [5.816, 10.239, 8.526], [1.142, 0.468, 6.338], [2.808, 8.04, 17.28], [9.658, 3.0, 8.778], [0.568, 1.344, 16.055], [2.437, 2.69, 6.344], [3.391, 2.166, 14.17], [10.167, 6.987, 8.524], [5.771, 5.279, 14.14], [3.656, 3.306, 11.075], [9.27, 10.498, 17.452], [7.506, 3.908, 5.43], [1.509, 8.367, 10.763], [5.186, 10.068, 10.042], [3.308, 9.922, 7.648], [4.989, 8.834, 13.16], [5.055, 7.336, 6.486], [0.532, 9.564, 10.241], [9.042, 7.494, 9.594], [6.243, 5.725, 10.11], [5.769, 5.451, 12.492], [9.521, 8.921, 10.121], [7.118, 5.948, 11.48], [1.452, 8.335, 6.744], [1.031, 9.946, 8.745], [2.943, 7.79, 10.264], [4.347, 0.93, 10.303], [5.306, 8.948, 6.262], [3.356, 6.813, 11.46], [2.356, 4.781, 12.936], [5.923, 6.235, 5.62], [10.247, 4.506, 8.93], [1.723, 9.815, 7.323], [6.281, 4.722, 6.192], [6.855, 5.044, 7.681], [4.933, 3.802, 6.264], [8.547, 2.899, 7.599], [9.44, 5.187, 6.526], [0.447, 2.175, 8.193], [0.943, 2.064, 6.623], [4.836, 10.209, 7.221], [4.799, 2.451, 14.918], [7.536, 2.935, 11.122], [4.267, 7.884, 19.46], [9.509, 1.236, 19.091], [0.865, 6.488, 23.277], [0.86, 8.93, 23.339], [9.614, 2.542, 22.916], [2.611, 6.537, 21.318], [4.36, 6.487, 23.276], [2.612, 1.289, 21.334], [2.611, 7.783, 22.908], [4.221, 4.08, 18.09], [8.418, 4.001, 15.93], [9.611, 9.262, 21.525], [7.907, 7.84, 19.07], [6.114, 2.542, 22.916], [4.341, 10.471, 19.686], [6.134, 1.139, 19.203], [10.491, 5.26, 14.198], [2.513, 6.858, 19.203], [6.108, 6.541, 21.318], [7.5, 2.301, 18.341], [0.864, 5.124, 21.8], [2.612, 4.007, 21.519], [7.862, 8.93, 23.34], [0.862, 3.686, 23.335], [7.895, 0.186, 19.766], [9.612, 7.785, 22.909], [0.835, 6.475, 16.318], [3.112, 0.393, 17.426], [6.089, 4.974, 17.793], [9.409, 5.712, 17.537], [1.6, 3.856, 15.918], [9.598, 6.853, 19.288], [4.362, 10.376, 21.816], [0.839, 0.527, 19.568], [9.614, 6.537, 21.322], [2.04, 5.377, 14.798], [7.863, 10.378, 21.819], [6.113, 4.012, 21.521], [7.863, 1.244, 23.293], [2.612, 2.539, 22.917], [0.862, 10.376, 21.817], [9.616, 4.008, 21.517], [7.865, 5.124, 21.798], [0.865, 1.242, 23.293], [4.36, 8.928, 23.337], [0.857, 4.423, 17.729], [4.363, 1.242, 23.292], [4.3, 2.988, 16.375], [4.376, 5.36, 19.708], [8.88, 2.555, 10.123], [0.853, 5.352, 19.6], [6.113, 9.266, 21.529], [7.866, 3.686, 23.331], [6.112, 1.293, 21.334], [6.111, 7.784, 22.908], [2.215, 2.984, 18.298], [9.048, 6.107, 15.366], [9.891, 3.139, 18.442], [4.362, 5.123, 21.8], [2.611, 9.262, 21.526], [7.908, 5.306, 19.667], [9.613, 1.288, 21.336], [0.778, 7.878, 19.169], [7.86, 6.489, 23.271], [9.37, 10.292, 14.834], [2.724, 1.27, 19.157], [2.743, 5.446, 17.734], [6.068, 10.393, 17.683], [4.361, 3.685, 23.333], [8.003, 4.157, 17.902], [4.393, 9.238, 17.934], [6.073, 6.668, 19.102], [2.37, 2.766, 12.573], [5.795, 3.636, 14.298], [8.33, 8.132, 15.932], [7.905, 1.995, 14.737], [9.84, 1.576, 11.707], [5.819, 7.832, 17.498], [0.476, 3.033, 12.111], [7.143, 5.928, 14.646], [2.288, 7.54, 14.662], [7.037, 7.489, 11.97], [5.878, 1.269, 15.025], [0.126, 5.178, 11.949], [3.749, 7.506, 13.39], [7.536, 9.036, 17.52], [3.986, 5.058, 11.74], [4.574, 2.484, 19.222], [2.386, 1.982, 16.112]]}, "run_times": ["melt and quench of 2 cells with the learned potential PET-MAD, 64 runs (161 atoms): 1,964 to 5,217 s each on 4 vCPUs (AMD EPYC, Intel Xeon).", "r²SCAN relaxation, 127 runs (161 atoms): 102 to 968 s each on 16 vCPUs (AMD EPYC, Intel Xeon).", "HSE06 single point, 4 runs (161 atoms): 380 to 702 s each on 16 vCPUs (AMD EPYC, Intel Xeon)."]}